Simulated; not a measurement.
{"formula": "RhIrAl2", "space_group": "Fm-3m", "property": "phonon-limited electrical resistivity", "method": {"name": "Harmonic phonons and their coupling to the electrons by linear response in PBEsol, with spin–orbit coupling, and then the Boltzmann equation, whose result our own script scales to the converged plasma energy", "program": "dft", "known_error": "In our tests on 16 heavy metals it gave 0.6 to 1.3 times the measured resistivities, and typically 0.85 times."}, "notes": ["Rh and Ir are ordered here on sites with like surroundings, over which a real sample may mix them at random. The resistivity is the ordered model's. Scattering by disorder is left out, and can far outweigh the phonons', so the disordered alloy's may be many times higher.", "The mesh of phonons stands for a supercell 13 Å wide. The electrons' smearing of 0.4 eV, with which the phonons were calculated, can hide a weak charge-density wave. For the sums over the Fermi surface, the phonons and their coupling were interpolated onto a much denser mesh.", "The wire is a square one along an edge of the cubic cell, whose walls scatter every electron diffusely. Wires in other directions may differ: in our two tests on cubic metals, they gave up to 7% more in NiAl, and about twice as much in ReO₃.", "In our tests on 19 superconductors, which were without spin–orbit coupling, λ in PBEsol missed the value inferred from experiment by a factor of 1.4 on average.", "It's in PBEsol since we don't run r²SCAN's linear response with spin–orbit coupling."], "caution": "Some of these results are doubtful; see the notes after them.", "values": {"resistivity_300K_microohm_cm": 6.4, "resistivity_rise_300K_percent_per_K": 0.39, "resistivity_77K_microohm_cm": 0.82, "resistivity_of_8nm_wire_along_best_of_three_axes_300K_microohm_cm": 40, "current_weighted_mean_free_path_300K_nm": 49, "drude_lifetime_300K_fs": 39, "electronic_thermal_conductivity_by_wiedemann_franz_300K_W_per_m_K": 110, "plasma_energy_eV": 4.4, "root_mean_square_fermi_speed_1e6_m_per_s": 0.51, "states_of_both_spins_at_fermi_level_per_eV_per_atom": 0.38, "electron_phonon_coupling_lambda": 0.19, "transport_electron_phonon_coupling": 0.15, "phonon_energy_below_which_half_of_the_transport_coupling_lies_meV": 19, "phonon_energy_below_which_half_of_the_resistivity_at_77K_lies_meV": 16}, "structure": {"cell": {"a": 5.973}, "sites": [["Rh", "4a", 0, 0, 0], ["Ir", "4b", 0.5, 0.5, 0.5], ["Al", "8c", 0.25, 0.25, 0.25]], "relaxed_in": "r²SCAN", "starting_structure": "a calculated one from the Materials Project"}, "ground_state": {"method": "r²SCAN", "program": "dft", "energy_above_hull_meV_per_atom": 0, "magnetic_order": "none"}, "notes_on_the_results": {"notes": ["The values aren't for the structure given, but for the one to which it relaxes again in PBEsol without spin–orbit coupling, where its volume is 0.5% smaller.", "The density of states is averaged over much less than 0.1 eV, and a mean over that range differs from it.", "In μΩ cm, the resistivity is 1207 times the transport coupling, λ_tr, over the square of the plasma energy in eV, times 0.92 for how fully 300 K excites the phonons, and times 0.78 for the rest: the current favours the states that scatter least, and the bands change within kT of the Fermi level. The rise with temperature and the value at 77 K are by Ziman's formula, which at 77 K lay 10 to 80% above the full Boltzmann equation in our tests.", "The mean free path isn't scaled to the converged plasma energy, and its convergence with the mesh for the Fermi surface wasn't checked. With an eighth of the points on the mesh for the Fermi surface, the resistivity comes out within 1%, and the wire's differs by under 1%. The density of states on the mesh for the Fermi surface is 7% above the converged one, so λ is probably about as much too high. The figure that is given for the states at the Fermi level is the converged one, and not the mesh's. There were 2 runs, in which the phonons' mesh, the k-points and the Fermi surface's mesh stood for supercells of the following widths. At 13, 38 and 101 Å, the Fermi surface wasn't well resolved, and λ was 0.19. The run at 13, 38 and 135 Å gave this result. The phonons' own mesh wasn't refined. The phonons were calculated directly at none of the wavevectors that would double the primitive cell, so an instability there could be missed."]}, "run_times": {"this_property": ["PBEsol single point (4 atoms, 6×6×6 k-mesh): 5 s on 4 vCPUs (Intel Xeon).", "PBEsol relaxation, 2 runs (4 atoms): 5 s (9×9×9 k-mesh, 4 steps) and 9 s (16×16×16 k-mesh, 5 steps) on 4 vCPUs (Intel Xeon).", "PBEsol+SOC DFPT electron–phonon coupling with its ground state, Boltzmann resistivity and Eliashberg equations, 2 runs (4 atoms, 9×9×9 k-mesh, 3×3×3 q-mesh): 12 min (32×32×32 fine k- and q-mesh) and 14 min (24×24×24 fine k- and q-mesh) on 60 vCPUs (AMD EPYC).", "Together these used 26 vCPU-hours."]}}